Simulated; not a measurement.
{"material": "CsRh2As2", "space_group": "I4/mmm (139)", "method": "Plane-wave PAW DFT in our DFT code, on a perfect, fully ordered crystal, which may really be disordered, or stable only at another pressure or temperature. The main method, r²SCAN, relaxed it at 0 K within its space group, and searched its primitive cell for a lower electronic or magnetic state. Its Fermi surface is in r²SCAN, PBEsol, LAK (the meta-GGA of Lebeda, Aschebrock and Kümmel), HSE06 and r²SCAN with spin–orbit coupling, all from that structure and any moments, with no further search. Spin–orbit coupling is left out unless it's named. The interpolated bands were cut into sheets at a row of energies, for a thermal mean at 295 K, and Chambers's formula was summed over the electrons' semiclassical orbits on them, without magnetic breakdown. Except in any section on phonons, the scattering isn't calculated. Every state is assumed to have either the same mean free path λ or the same relaxation time, whose size then cancels from the weak-field Hall coefficient.", "definitions": "The Hall tensor R is that of E = (R B) × J, and is negative for electrons. Its mean is a third of its trace. The Hall density is 1/|eR|, from that mean, and counts the carriers only for a single round pocket. ρλ is the resistivity times an equal path, and its mean is that of the mean conductivity. The Hall mobility is the size of the mean R over the mean resistivity, so in an anisotropic metal it mixes directions. It's left out where the anisotropy is extreme, or puts it above the mobility for every choice of axes. The ballistic conductance is per area of the named plane. x lies along a, y in the plane of a and b, and z at right angles to both.", "tests": "Our tests, as shares of a Hall tensor's largest component (or of 0.5e-10 m³/C, if that is more), for assumed scattering: in the main method, finer meshes and sheets moved about 4,000 metals' tensors at 0 K by a median 0.3%, about one in 100 by over 10%, and the worst by 56%. Our own sum over the triangles stands in for the orbits where the usual sheets failed, where ρλ differs over tenfold between directions, or where the tensors at 0 and 295 K lie very far apart. In PBEsol, VASP with BoltzTraP2 repeated 131 cells of up to 8 atoms within a median 2.5% for equal paths and 5% for equal times, though a tenth were over about 20% off, and the worst 73%. The finer settings moved the mean transverse magnetoresistance at 100 T nm by a median 0.3% of itself and up to 20%, where it's over 0.001%. HSE06's k-mesh is twice as coarse as the others', and neither it nor the phonons' meshes were tested.", "lab_check": "Our Hall coefficients missed their lab check, which was fixed beforehand for equal paths. In 15 nonmagnetic compounds at room temperature, two of them silicides and none an aluminide, the main method's differed from the measured ones by a median 59%, with one sign wrong, and 5 of 14 elements' signs were wrong too. For equal times the compounds' differed by 57%, with no sign wrong. With the phonons' own scattering they differed by 39%, with no sign wrong, in the 14 that gave a value. Most of the measurements are of films or were read off figures, and three doubtful ones were left out. Other studies of three of our worst misses, which we looked for only afterwards, differ from those used by up to tenfold and lie nearer to ours, so these figures may overstate our errors up to twofold.", "series": ["Crystals in I4/mmm with 2 As, 2 Rh and 1 X in the primitive cell: Hall coefficients"], "doubts": ["Some of these results are doubtful; see the notes after them."], "with_the_phonons'_scattering": "Its phonons weren't calculated, so its stability is unchecked too.", "Hall_coefficient_at_295_K_for_assumed_scattering_1e-10_m3_C": {"r²SCAN": {"equal_mean_free_paths": {"field along a": -8.27, "field along c": -9.02, "mean": -8.52}, "equal_relaxation_times": {"field along a": -4.36, "field along c": -6.18, "mean": -4.97}}, "PBEsol": {"equal_mean_free_paths": {"field along a": -7.69, "field along c": -9.02, "mean": -8.13}, "equal_relaxation_times": {"field along a": -5.07, "field along c": -6.31, "mean": -5.48}}, "LAK": {"equal_mean_free_paths": {"field along a": -8.22, "field along c": -9.02, "mean": -8.49}, "equal_relaxation_times": {"field along a": -4.41, "field along c": -6.34, "mean": -5.05}}, "HSE06": {"equal_mean_free_paths": {"field along a": -8.87, "field along c": -9.58, "mean": -9.11}, "equal_relaxation_times": {"field along a": -4.49, "field along c": -6.83, "mean": -5.27}}, "r²SCAN with spin–orbit coupling": {"equal_mean_free_paths": {"field along a": -7.62, "field along c": -9.01, "mean": -8.09}, "equal_relaxation_times": {"field along a": -3.26, "field along c": -6.34, "mean": -4.29}}}, "its_mean_for_equal_paths": {"sign": "All 5 methods with a value have it negative, though they share that assumption.", "range_across_methods_1e-10_m3_C": 1.02, "as_percent_of_their_mean_size": 12.0}, "from_that_mean": {"r²SCAN": {"sign": "as of electrons", "Hall_density_1e22_per_cm3": 0.733, "Hall_density_per_atom": 0.176, "Hall_mobility_for_each_nm_of_path_cm2_V_s": 3.11}, "PBEsol": {"sign": "as of electrons", "Hall_density_1e22_per_cm3": 0.767, "Hall_density_per_atom": 0.184, "Hall_mobility_for_each_nm_of_path_cm2_V_s": 3.05}, "LAK": {"sign": "as of electrons", "Hall_density_1e22_per_cm3": 0.735, "Hall_density_per_atom": 0.177, "Hall_mobility_for_each_nm_of_path_cm2_V_s": 3.11}, "HSE06": {"sign": "as of electrons", "Hall_density_1e22_per_cm3": 0.685, "Hall_density_per_atom": 0.165, "Hall_mobility_for_each_nm_of_path_cm2_V_s": 3.17}, "r²SCAN with spin–orbit coupling": {"sign": "as of electrons", "Hall_density_1e22_per_cm3": 0.772, "Hall_density_per_atom": 0.185, "Hall_mobility_for_each_nm_of_path_cm2_V_s": 2.94}}, "by_band_in_r²SCAN_for_equal_paths": {"about": "The bands near the Fermi level, upwards in energy, but for those with next to no part. Two that a screw axis sticks together on a face of the zone count as one.", "bands": [{"percent_of_the_conductivity": 56.4, "part_of_the_mean_Hall_coefficient_1e-10_m3_C": -3.97}, {"percent_of_the_conductivity": 43.6, "part_of_the_mean_Hall_coefficient_1e-10_m3_C": -4.55}]}, "magnetoresistance": {"about": "The rise of the resistivity in a field, in % and to no finer than 0.001, for equal paths. It depends only on the field times the path. A mean is over fields and currents along x, y and z. These values have no lab check.", "transverse_mean": {"r²SCAN": {"100 T nm": 1.3, "1000 T nm": 38.0}, "PBEsol": {"100 T nm": 1.2, "1000 T nm": 37.0}, "LAK": {"100 T nm": 1.3, "1000 T nm": 37.0}, "HSE06": {"100 T nm": 1.0, "1000 T nm": 35.0}, "r²SCAN with spin–orbit coupling": {"100 T nm": 0.73, "1000 T nm": 33.0}}, "longitudinal_mean": {"r²SCAN": {"100 T nm": 0.24, "1000 T nm": 11.0}, "PBEsol": {"100 T nm": 0.2, "1000 T nm": 8.6}, "LAK": {"100 T nm": 0.24, "1000 T nm": 11.0}, "HSE06": {"100 T nm": 0.17, "1000 T nm": 9.2}, "r²SCAN with spin–orbit coupling": {"100 T nm": 0.2, "1000 T nm": 12.0}}, "in_r²SCAN_at_100_T_nm": {"field along x": {"current along x": 0.057, "current along y": 0.11, "current along z": 3.4}, "field along y": {"current along x": 0.11, "current along y": 0.057, "current along z": 3.4}, "field along z": {"current along x": 0.44, "current along y": 0.44, "current along z": 0.61}}}, "Fermi_surface": {"r²SCAN": {"rho_lambda_1e-16_ohm_m2": {"along a": 19.4, "along c": 160.0, "mean": 27.4}, "mean_speed_1e5_m_s": 5.98, "ballistic_conductance_1e15_S_m2": {"(001)": 0.0966, "(100)": 0.34, "(110)": 0.331, "(101)": 0.329, "(111)": 0.326}}, "PBEsol": {"rho_lambda_1e-16_ohm_m2": {"along a": 19.3, "along c": 112.0, "mean": 26.7}, "mean_speed_1e5_m_s": 5.75, "ballistic_conductance_1e15_S_m2": {"(001)": 0.115, "(100)": 0.344, "(110)": 0.333, "(101)": 0.334, "(111)": 0.329}}, "LAK": {"rho_lambda_1e-16_ohm_m2": {"along a": 19.4, "along c": 155.0, "mean": 27.3}, "mean_speed_1e5_m_s": 6.03, "ballistic_conductance_1e15_S_m2": {"(001)": 0.0984, "(100)": 0.34, "(110)": 0.331, "(101)": 0.329, "(111)": 0.326}}, "HSE06": {"rho_lambda_1e-16_ohm_m2": {"along a": 20.5, "along c": 148.0, "mean": 28.7}, "mean_speed_1e5_m_s": 7.11, "ballistic_conductance_1e15_S_m2": {"(001)": 0.0968, "(100)": 0.325, "(110)": 0.309, "(101)": 0.315, "(111)": 0.305}}, "r²SCAN with spin–orbit coupling": {"rho_lambda_1e-16_ohm_m2": {"along a": 19.4, "along c": 179.0, "mean": 27.5}, "mean_speed_1e5_m_s": 5.93, "ballistic_conductance_1e15_S_m2": {"(001)": 0.0943, "(100)": 0.339, "(110)": 0.33, "(101)": 0.328, "(111)": 0.325}}}, "at_0_K": {"Hall_coefficient_1e-10_m3_C": {"r²SCAN": {"equal_mean_free_paths": {"field along a": -8.31, "field along c": -9.0, "mean": -8.54}, "equal_relaxation_times": {"field along a": -4.38, "field along c": -6.21, "mean": -4.99}}}, "largest_change_of_a_component_with_finer_meshes_and_sheets_in_r²SCAN": {"equal_mean_free_paths": {"1e-10_m3_C": 0.036, "percent_of_the_largest_component": 0.4}, "equal_relaxation_times": {"1e-10_m3_C": 0.024, "percent_of_the_largest_component": 0.4}}}, "copper_calculated_likewise": {"Hall_coefficient_at_295_K_1e-10_m3_C": {"with_the_phonons'_scattering": {"r²SCAN": -0.399, "PBEsol": -0.389, "RPBE": -0.477}, "equal_mean_free_paths": {"r²SCAN": -0.357, "PBEsol": -0.358, "LAK": -0.35, "HSE06": -0.375}, "equal_relaxation_times": {"r²SCAN": -0.452, "PBEsol": -0.453, "LAK": -0.444, "HSE06": -0.472}}, "transverse_magnetoresistance_at_100_T_nm_percent": {"r²SCAN": 0.027, "PBEsol": 0.027, "LAK": 0.027, "HSE06": 0.028}}, "structure_in_r²SCAN": {"conventional_cell": {"lengths_A": [4.0168, 4.0168, 14.8887], "angles_deg": [90.0, 90.0, 90.0]}, "primitive_vectors_A": [[-2.0084, 2.0084, 7.4443], [2.0084, -2.0084, 7.4443], [2.0084, 2.0084, -7.4443]], "fractional_sites": [["Cs", 0.0, 0.0, 0.0], ["Rh", 0.75, 0.25, 0.5], ["Rh", 0.25, 0.75, 0.5], ["As", 0.3413, 0.3413, 0.0], ["As", 0.6587, 0.6587, 0.0]]}, "notes_on_the_results": {"doubts": ["In HSE06 the program warned of a possible lower state, with a gap or unpaired spins, though true metals can get that warning too. None was searched for.", "In r²SCAN its ρλ differs 8.2-fold between directions, so a polycrystal's Hall coefficient can lie far from this mean."]}, "run_times": ["r²SCAN relaxation of the crystal, with a search for lower electronic states, in our DFT code (5 atoms): 300 s on 32 vCPUs (AMD EPYC).", "r²SCAN Fermi sheets at 295 K, with their orbits in a magnetic field, in our DFT code (5 atoms): 188 s on 16 vCPUs (Intel Xeon).", "r²SCAN Fermi sheets at 0 K, with their orbits in a magnetic field, in our DFT code, 2 runs (5 atoms): 35 to 58 s each on 16 vCPUs (AMD EPYC).", "PBEsol Fermi sheets at 295 K, with their orbits in a magnetic field, in our DFT code (5 atoms): 64 s on 16 vCPUs (AMD EPYC).", "LAK Fermi sheets at 295 K, with their orbits in a magnetic field, in our DFT code (5 atoms): 171 s on 16 vCPUs (Intel Xeon).", "HSE06 Fermi sheets at 295 K, with their orbits in a magnetic field, in our DFT code (5 atoms): 98 s on 16 vCPUs (AMD EPYC).", "r²SCAN with spin–orbit coupling Fermi sheets at 295 K, with their orbits in a magnetic field, in our DFT code (5 atoms): 292 s on 16 vCPUs (Intel Xeon)."]}